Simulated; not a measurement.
{"formula": "BaInAs", "space_group": "P3m1", "property": "relaxed structure and formation energy", "method": {"name": "r²SCAN+rVV10", "program": "dft"}, "notes": ["A learned potential took the relaxation's first steps, and DFT finished it. No distortion of lower symmetry was looked for, except any that an order of spins or orbitals brings, so the crystal may be unstable against one.", "The hull is built from a list of measured and predicted phases of these elements, in the same method. Most of those were relaxed by a learned potential and then loosely by DFT, which in a few left the potential's cell as it was.", "The formation energy is relative to bcc Ba, fcc In and grey As."], "caution": "Some of these results are doubtful; see the notes after them.", "values": {"formation_energy_eV_per_atom": -0.903, "energy_above_hull_meV_per_atom": 113, "cohesive_energy_eV_per_atom": 3.55, "band_gap_eV": 0.66, "gap_is_direct": false, "least_direct_gap_eV": 0.88, "density_g_per_cm3": 5.59, "volume_Å3_per_atom": 32.41, "magnetic_order": "none", "dimensions_of_bonding": 3, "is_polar": true, "nearest_neighbours_Å": {"In–As": 2.84, "Ba–As": 3.25}, "neighbours": {"Ba": "3 As at 3.25 Å and 3 In at 3.57 Å", "In": "3 As at 2.84 Å and 3 Ba at 3.57 Å", "As": "3 In at 2.84 Å and 3 Ba at 3.25 Å"}, "lowest_mixture_of_other_formulas": [{"formula": "Ba3In2As4", "space_group": "C2/c", "share_of_atoms": 0.429, "formation_energy_eV_per_atom": -1.081, "structure_is_by_analogy": true}, {"formula": "Ba3InAs3", "space_group": "Pnma", "share_of_atoms": 0.333, "formation_energy_eV_per_atom": -1.234, "structure_is_from": "the Materials Project"}, {"formula": "BaIn4", "space_group": "I4/mmm", "share_of_atoms": 0.238, "formation_energy_eV_per_atom": -0.516, "structure_is_from": "the Materials Project"}], "energy_above_that_mixture_meV_per_atom": 95}, "structure": {"cell": {"a": 4.465, "c": 5.633}, "sites": [["Ba", "1a", 0, 0, 0], ["In", "1b", "1/3", "2/3", 0.4386], ["As", "1c", "2/3", "1/3", 0.6499]], "relaxed_in": "r²SCAN+rVV10", "before_relaxation": {"source": "a calculated one from the Alexandria database", "space_group": "P3m1", "cell": {"a": 4.545, "c": 5.688}, "sites": [["Ba", "1a", 0, 0, 0], ["In", "1b", "1/3", "2/3", 0.443], ["As", "1c", "2/3", "1/3", 0.6569]]}}, "notes_on_the_results": {"notes": ["With a gap as narrow as this crystal's, r²SCAN+rVV10 can put the wrong valley lowest, as it does in Ge.", "Through its 3 As, Ba shares edges with 3 In, and corners with 6 Ba (Ba–As–Ba 87°) and 3 In. Through its 3 As, In shares edges with 3 Ba, and corners with 3 Ba and 6 In (In–As–In 104°).", "The crystal lies 113 meV per atom above another structure of this formula, one from OQMD in space group Pnma. That structure has a formation energy of −1.016 eV per atom and 31.6 Å³ per atom, and is listed with 12 atoms in its primitive cell. On its own mesh of k-points, that structure's gap is zero in r²SCAN+rVV10.", "No moments survive from a start with parallel spins.", "The band gap is indirect, from a point near k = (0.08, 0, 0.47) to M. The least direct gap lies at a point near k = (0.08, 0, 0.46). Here k is in the reciprocal axes of the conventional cell.", "At its size, the gap in r²SCAN+rVV10 is typically 20 to 40% too narrow, by our tests, and can be under half the real one."], "on_the_method": {"known_error": "On compounds with a large volume per atom in our tests, it missed measured formation enthalpies by 0.06 eV per atom and volumes by 1.7% on average. Its competing phases and elements may have used any of our builds. Put on one zero, their energies agreed within 0.13 meV per atom in nine of ten, but about one magnetic run in fifty ended in another state."}}, "run_times": {"relaxation_and_ground_state": ["The learned potential PET-MAD, first guess at the structure, which DFT may not use (3 atoms): 12 s on 4 vCPUs (Intel Xeon).", "r²SCAN+rVV10 single point, 2 runs (3 atoms): 8 s (525 k-points) and 9 s (100 k-points, spin-polarised) on 4 vCPUs (AMD EPYC).", "r²SCAN+rVV10 relaxation (3 atoms, 240 k-points, 5 steps): 28 s on 4 vCPUs (Intel Xeon).", "r²SCAN+rVV10 single point with band energies, 3 runs (3 atoms, 288 k-points): from 7 s (bands at 22 k-points) to 13 s (bands at 133 k-points) on 4 vCPUs (AMD EPYC), summing to 28 s.", "Together these used 5.7 vCPU-minutes."]}}